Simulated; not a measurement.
{"property": "migration barrier of a dopant or an impurity", "host": "Pt", "host_structure": "fcc", "guest": "Zr", "defect": "Zr on a site of Pt, paired with a vacancy of Pt", "definition": "The highest point of the lowest path that was found on which the guest can travel without end in at least one direction, counted from the defect's lowest form (a form is a relaxed local minimum). As for diffusion in equilibrium, the path needn't pass through that form, though a guest that starts there has to get out of it first. Only paths on which the vacancy stays within 4.0 Å of the guest's site count, so the path has any way that the vacancy needs round the guest as well as their exchange. It leaves out the energy to form the vacancy.", "method": "Plane-wave PAW DFT in our DFT code, on the host's r²SCAN lattice, with the supercell fixed and all atoms free. Forms were relaxed from many starts and joined by climbing-image elastic bands, in r²SCAN at 420 eV, in 108 sites with 2×2×2 k-points. In all it took 7 relaxations and 7 bands in r²SCAN. r²SCAN's barrier is from single points on the deciding structures, at 520 eV with 4×4×4 k-points. It has no spin polarisation. There is no zero-point, thermal, spin–orbit or added dispersion term.", "known_errors": "r²SCAN missed 10 measured activation energies of solutes in Cu and Al by 0.23 eV on average (at worst 0.56 too low). No other host was checked. The search can miss a lower form or path. A second one, with other random starts and twice the effort, moved 3 of 97 barriers by over 0.1 eV. VASP, on the same structures, came within 0.02 eV of 18 r²SCAN barriers of closed-shell defects in hosts with a gap, on average, and 0.11 at worst.", "migration_barrier_eV": {"r2SCAN": 1.39}, "r2SCAN_barrier_is_for_travel": "in all three dimensions", "highest_hop_in_which_the_guest_moves": {"top_over_the_lowest_form_eV": {"r2SCAN": 1.39}, "top_over_its_own_lower_end_in_r2SCAN_as_relaxed_eV": 1.4}, "diffusion_by_thermal_vacancies": {"about": "The activation energy is the formation energy, less the binding (positive if they attract), plus the migration barrier, all in r²SCAN.", "r2SCAN_vacancy_formation_eV": 0.58, "r2SCAN_binding_of_the_lowest_pair_eV": -0.03, "r2SCAN_activation_energy_eV": 2.0}, "directions": {"about": "These are r²SCAN's as relaxed, and those by extent count from form A. Directions and planes are in the conventional cell, and stand for their equivalents, which together may span more dimensions than one path does. All but the lowest had a lighter search, and so are upper bounds.", "r2SCAN_barriers_by_extent_of_travel_eV": {"in all three dimensions": 1.46}}, "path": {"about": "Structures and energies here are r²SCAN's as relaxed, before the final single points, and energies count from form A. A letter stands for all of a form's copies by symmetry, and a hop may be taken either way. Up to five of the lowest forms are listed, with those on the path. Other atoms than those named may lie well off their sites.", "forms": {"A": {"r2SCAN_energy_eV": 0.0, "is": "Zr on a site of Pt, with a site of Pt empty 3.9 Å from its own. Nearest to the guest are 12 Pt at 2.77 to 2.79 Å."}, "B": {"r2SCAN_energy_eV": 0.05, "is": "Zr on a site of Pt, with a site of Pt empty 2.8 Å from its own. Nearest to the guest are 11 Pt at 2.71 to 2.84 Å."}}, "hops": [{"hop": 1, "between": ["B", "A"], "largest_moves": "Pt by 2.6 Å", "r2SCAN_energies_along_it_eV": [0.05, 0.35, 1.03, 1.24, 1.03, 0.28, 0.0]}, {"hop": 2, "between": ["B", "B"], "largest_moves": "Zr by 2.6 Å", "r2SCAN_energies_along_it_eV": [0.05, 0.33, 1.01, 1.46, 1.09, 0.3, 0.05], "is_the_highest": true}], "a_sequence_of_hops_that_repeats": [1, 2, 1], "at_the_highest_saddle": "Nearest to the guest are 4 Pt at 2.57 Å and 4 Pt at 2.97 Å."}, "r2SCAN_as_relaxed_by_sites_in_the_supercell_eV": {"108": 1.46}, "structures": {"about": "The cells are the host's r²SCAN ones. The atoms are those within 4.5 Å of the guest, in Å from it, as r²SCAN relaxed them. The saddle needn't lie beside the lowest form.", "space_group": "Fm-3m (225)", "conventional_cell_ang": [[3.94, 0.0, 0.0], [0.0, 3.94, 0.0], [0.0, 0.0, 3.94]], "supercell_ang": [[0.0, 0.0, 11.82], [11.82, 0.0, 0.0], [0.0, 11.82, 0.0]], "lowest_form": ["Zr 0.00 0.00 0.00", "Pt -0.01 -1.96 -1.96", "Pt -0.01 -1.96 1.96", "Pt -0.01 1.96 1.96", "Pt -0.01 1.96 -1.96", "Pt -2.01 -1.91 0.00", "Pt -2.01 1.92 0.00", "Pt -2.01 0.00 1.92", "Pt -2.01 0.00 -1.92", "Pt 1.97 -1.97 0.00", "Pt 1.97 1.97 0.00", "Pt 1.97 0.00 -1.97", "Pt 1.97 0.00 1.97", "Pt 0.01 -3.95 0.00", "Pt 0.01 0.00 3.95", "Pt 0.01 0.00 -3.95", "Pt 0.01 3.95 0.00", "Pt 3.97 0.00 0.00"], "highest_saddle": ["Zr 0.00 0.00 0.00", "Pt -0.99 0.99 -2.15", "Pt 1.00 -1.00 -2.15", "Pt 0.99 -1.00 2.15", "Pt -0.99 0.99 2.15", "Pt -2.83 0.90 0.00", "Pt -0.90 2.83 0.00", "Pt 0.90 -2.83 0.00", "Pt 2.83 -0.90 0.00", "Pt 0.97 2.89 -1.96", "Pt -2.89 -0.97 -1.96", "Pt 2.89 0.97 -1.96", "Pt -0.97 -2.89 -1.96", "Pt 0.97 2.89 1.96", "Pt -2.89 -0.97 1.96", "Pt 2.89 0.97 1.96", "Pt -0.97 -2.89 1.96", "Pt 2.88 2.88 0.00", "Pt -2.88 -2.88 0.00", "Pt 1.01 1.01 -4.02", "Pt -1.01 -1.01 -4.02", "Pt 1.01 1.01 4.03", "Pt -1.01 -1.01 4.03"]}, "warnings_in_any_run_including_those_set_aside": {"cutoff_below_recommended": "The cutoff of 420 eV is below the recommended 500 eV."}, "run_times": ["a stretch of the search, which is many r²SCAN relaxations and elastic bands, in our DFT code, 2 runs (107 atoms): 793 to 6,304 s each on 16 vCPUs (AMD EPYC).", "r²SCAN single point, at the higher cutoff and on the finer mesh, in our DFT code, 4 runs (107 atoms): 655 to 736 s each on 16 vCPUs (AMD EPYC).", "r²SCAN relaxation and single point of a cell without the pair, in our DFT code, 3 runs (107 to 108 atoms): 673 to 921 s each on 16 vCPUs (AMD EPYC)."]}